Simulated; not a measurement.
{"formula": "RbCrF6", "space_group": "R-3", "property": "band gap and magnetic moments under pressure", "method": {"name": "r²SCAN+U (U = 1 eV on Cr), from cells of slightly less and more volume with the shape and atoms relaxed, at 0 K", "program": "dft", "known_error": "In our tests of r²SCAN on nine mostly stiff crystals without moments, the gap's dE/d ln V was on average 1.0 eV from the measured one and its dE/dP 7 meV per GPa, though a soft crystal's error per GPa can be many times that, and those tests say nothing of a magnet's slopes."}, "notes": ["The remaining notes are on the crystal's structure and ground state.", "In our tests on five chlorides and bromides, the gap in r²SCAN with a U was up to 1.5 eV too narrow. We have tested no fluoride, whose gap may be several eV too narrow.", "r²SCAN+U can choose the wrong magnetic order, or give one to a crystal that really has none."], "caution": "Some of these results are doubtful; see the notes after them.", "values": {"gap_slope_with_pressure_meV_per_GPa": -32.6, "gap_slope_with_log_volume_eV": 0.58, "least_direct_gap_slope_with_log_volume_eV": 0.55, "log_moment_slope_with_log_volume": 0.0, "hydrostatic_bulk_modulus_GPa": 17.8}, "structure": {"cell": {"a": 7.46, "c": 7.44}, "sites": [["Rb", "3a", 0, 0, 0], ["Cr", "3b", 0, 0, 0.5], ["F", "18f", 0.0591, 0.2165, 0.6371]], "relaxed_in": "r²SCAN+U (U = 1 eV on Cr)", "starting_structure": "a calculated one from the Materials Project"}, "ground_state": {"method": "r²SCAN+U", "program": "dft", "energy_above_hull_meV_per_atom": 0, "band_gap_eV": 0.84, "magnetic_order": "ferromagnetic", "kind_of_order_is_decided_in_this_method": false}, "notes_on_the_results": {"notes": ["With 2% less and more volume (steps of 0.02 in ln V), and the shape and atoms relaxed, in the same magnetic order, the pressure changes by +0.37 and −0.34 GPa, which is a bulk modulus of 17.8 GPa. Each 1% of volume changes a by 0.33% and c by 0.34%.", "The r²SCAN+U gap changes by −12 meV when squeezed and by +11 meV when stretched, so dE/d ln V is 0.58 eV and dE/dP is −32.6 meV per GPa.", "The least direct gap changes by −11 meV when squeezed and by +11 meV when stretched, so its dE/d ln V is 0.55 eV and its dE/dP is −30.7 meV per GPa.", "The integral of the spin density's size, which is 0.16 μB per atom, changes by 0.00% when squeezed and by +0.02% when stretched, so d ln m/d ln V is 0.00. The net moment doesn't change.", "Its elastic constants didn't settle whether the structure is mechanically stable, and these results are for it with its symmetry kept.", "A slope of under 1 eV in the volume is within the method's error, so even its sign is unsure.", "The remaining notes are on the crystal's structure and ground state.", "The magnetic order is undecided, since the lowest states are too close to rank with confidence."]}, "run_times": {"this_property": ["r²SCAN+U relaxation in a fixed cell, 7 runs (8 atoms, 320 k-points, spin-polarised): from 9 s (2 steps) to 17 s (5 steps) on 16 vCPUs (AMD EPYC), summing to 78 s.", "r²SCAN+U single point with band energies, 2 runs (8 atoms, 320 k-points, bands at 34 k-points, spin-polarised): 17 to 26 s each on 4 vCPUs (AMD EPYC).", "r²SCAN+U single point with band energies (8 atoms, 320 k-points, bands at 34 k-points, spin-polarised): 9 s on 16 vCPUs (AMD EPYC).", "Together these used 26 vCPU-minutes."]}}